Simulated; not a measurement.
{"formula": "CaZn2", "space_group": "Imma", "property": "relaxed structure and ground state", "method": {"name": "revPBE", "program": "dft", "in_general": "The crystal is relaxed with density functional theory in a plane-wave PAW code, using revPBE, a GGA functional, with spin. DFT starts from a learned potential's guess (PET-MAD or PET-OMat) where that lies near the starting structure, and from the starting structure too where the guess goes far. A few collinear magnetic orders are tried wherever a moment survives, and the relaxation keeps the starting symmetry unless such an order lowers it. All this is at 0 K, for perfectly ordered crystals, without zero-point energy, spin–orbit coupling, a Hubbard U or long-range dispersion forces."}, "structure": {"cell": {"a": 4.636, "b": 7.455, "c": 7.681}, "sites": [["Ca", "4e", 0, 0.25, 0.048], ["Zn", "8h", 0, 0.0592, 0.6646]], "relaxed_in": "revPBE", "starting_structure": "a calculated one from the Materials Project", "before_relaxation": {"space_group": "Imma", "cell": {"a": 4.549, "b": 7.343, "c": 7.431}, "sites": [["Ca", "4e", 0, 0.25, 0.0527], ["Zn", "8h", 0, 0.0642, 0.6635]]}}, "values": {"volume_Å3_per_atom": 22.12, "density_g_per_cm3": 4.27, "formation_energy_eV_per_atom": -0.294, "band_gap_eV": 0.0, "magnetic_order": "none"}, "notes_on_the_results": {"notes": ["Relaxed CaZn₂: space group Imma, 6 atoms in the primitive cell, 22.12 Å³ per atom, 4.27 g/cm³", "Neighbours: Ca has 12 Zn at 3.17 to 3.39 Å and 4 Ca (2 at 3.80 and 2 at 3.87 Å). Zn has 4 Zn (2 at 2.66, 1 at 2.68 and 1 at 2.84 Å) and 6 Ca at 3.17 to 3.39 Å.", "Formation energy: −0.294 eV per atom, from fcc Ca (space group Fm-3m) and hcp Zn (space group P6_3/mmc).", "Magnetism: no moments. No lower state came from starting with parallel or opposed spins.", "Band gap (revPBE): none, so it is a metal. The density of states at the Fermi level, averaged over about 0.1 eV, is 0.54 per eV per atom."]}, "run_times": {"this_calculation": ["revPBE single point, 11 runs: from 4 s (6 atoms, 256 k-points, spin-polarised, light settings) to 32 s (12 atoms, 128 k-points, spin-polarised, light settings) on 4 vCPUs, summing to 2.7 min.", "revPBE relaxation (6 atoms, 320 k-points, 7 steps): 11 s on 4 vCPUs (AMD EPYC).", "revPBE relaxation (6 atoms, 768 k-points, 5 steps): 6 s on 16 vCPUs (AMD EPYC).", "revPBE single point with band energies (6 atoms, 360 k-points, bands at 231 k-points): 12 s on 4 vCPUs (AMD EPYC).", "Together these used 14 vCPU-minutes."]}}